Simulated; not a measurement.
{"subject": "A step of wet etching: the Si–N bond of SiH₃–NHSiH₃, attacked in water by water, with 3 further water molecules", "context": "The cluster is a free molecule that stands for one site of hydrogen-rich nitride or polysilazane, with no lattice to hold it. The etchant is met in rinses and every aqueous bath. Clusters and etchants are crossed systematically, so this needn't be a workable etch, and one step's rate isn't a film's etch rate.", "cluster_smiles": "[SiH3][NH:2][SiH3:1]", "etchant_smiles": "[OH2:3]", "numbered_atoms": "1 is the centre, 2 leaves it, and 3 or an atom like it attacks. Protons on N, O, S and halogens are free to move, so the names are of the starting forms.", "total_charge": 0, "method": {"search": "A learned potential (OrbMol-v2), with a correction for the solvent that we fitted to DFT, searched at random for the complexes, intermediates and saddles, with protons passing directly or by way of the other molecules. It kept only paths on which the named etchant breaks the named bond, though a water may bind the centre too, and which leave the cluster's other bonds whole. So an attack by another of the molecules, on another bond or on a capping group may be faster. Most of that search ran on a quicker network that we taught to copy the potential, which then refined the lowest. All structures are closed shells, so no path by way of radicals, or of the solid's own electrons and holes, was searched.", "structures_and_vibrations": "B3LYP-D4 in PySCF, in a C-PCM continuum of water with SMD's radii (but at least 2 Å for metals), then converged the lowest candidates, followed each saddle downhill to both its ends by relaxations in short steps, and gave the vibrations, by differences of its forces. Its basis is def2-SVP on H to F, and def2-TZVP on heavier atoms without the main groups' f functions, with diffuse functions on N, chalcogens and halogens. Every structure, vibration and energy here is from DFT or beyond. ", "energies": "Final energies are single points by PySCF, in the def2-TZVPD basis with density fitting, in SMD's continuum of water at 25 °C, with SMD18's radii for Br and I and at least 2 Å for each metal. Elements past Kr have def2's scalar-relativistic core potentials, and there is no other relativity, no spin–orbit coupling and no counterpoise correction. The second continuum is C-PCM, with 1.2 times the van der Waals radii (1.32 Å for H, and at least 2.4 Å for metals) and no surface tensions. The values in a vacuum are on the same structures. There most ions with two or more negative charges don't bind their last electrons, which only the basis holds in. CCSD(T) is a composite estimate of its basis limit in a vacuum, with ωB97M-V's solvation energy added: Hartree–Fock in quadruple zeta, MP2's correlation extrapolated from triple and quadruple zeta (both by PySCF), and Psi4's DLPNO-CCSD(T) less its local MP2 in triple zeta, with its normal cut-offs, but for a tight one on pairs and looser ones on triples. The bases are jun-cc-pV(n+d)Z for H, B to F and Al to Cl, cc-pwCVnZ for the d block, and aug-cc-pwCVnZ less its highest diffuse shell for the heavier p block, with core potentials from Cu on. The d block's outer cores and the heavier p block's d shells are correlated, and other cores are frozen. On 14 small reactions of ours, the local approximation was 0.014 eV (0.6% of their mean size) from canonical CCSD(T) on average, and at most 0.04 eV (3%), and bound every complex a little too weakly.", "charges_and_bond_orders": "Charges, Wiberg's bond orders (both in intrinsic atomic orbitals) and frontier levels are ωB97M-V's in SMD. Atoms are numbered by their lines in that point's own structure, and angles are in degrees.", "free_energies": "A free energy adds to each method's energy the zero-point and thermal terms of a rigid rotor and harmonic oscillator, with Grimme's free-rotor entropy for soft modes, at 1 mol/L. Each state is the lowest arrangement that was found for it, with no symmetry number or entropy of conformers, so values are for one bond. Changes of conformer and of hydrogen bonds, the moves of protons away from an intermediate's centre or within the reactants' and products' complexes, and a metal's uptake of water are all taken to be fast.", "barriers_and_rates": "The barrier is the largest rise in free energy along the path, from the separate reactants, their complex, or any intermediate that is reached before that rise's top. B3LYP-D4, with estimated thermal terms, judges which minima off the path are so reached. But where such a minimum seemed deep enough to raise the barrier, and its way in lay within about 30 kJ/mol of that top, ωB97M-V at 25 °C settles it for all methods. Every method's barrier is along the path that is lowest by ωB97M-V, which needn't be its own lowest. Rates are Eyring's, with no tunnelling or recrossing. The continuum is that of pure water at 25 °C at every temperature, which is a rough stand-in for a hot or concentrated bath, and its own entropy is counted in the energy. Bringing molecules together costs a gas's entropy here, so a barrier from the separate reactants probably grows too fast with temperature, by roughly 15 kJ/mol in 100 K, and these rates give no reliable activation energy."}, "known_errors": "These calculations missed their check against measurements, in every method. On 31 measured rates of molecules in water, ωB97M-V's barriers are 13 kJ/mol (17%) off on average, which is over a hundredfold in rate. It orders 49 of 53 clearly different pairs of molecules' rates rightly, but its differences are about as far off as the measured ones are large. Against 19 etch rates of Si, Ge and their compounds, each taken as one site's barrier, it's 27 kJ/mol (30%) off, and orders only 16 of 21 clear pairs rightly, so it doesn't predict selectivities. Its 22 activation energies are 30 kJ/mol (51%) too low on average. No molecule tested an oxidation, fluoride's attack on Si, or any bond of Si or Ge but Si–O, and nothing tested HfO₂, ZrO₂, a low-k film or any III–V compound but AlN. For Si–N bonds, ωB97M-V's barriers are 38 kJ/mol (40%) too low on average against six etch rates of silicon nitride, and they wrongly make it faster than silica in dilute HF. In our own tests, three new searches in place of the one, with an earlier and less thorough way of following them up, moved 102 barriers by 4 kJ/mol (6%) on average, 13 of them by over 10, and by at most 26. Converging and vibrating the structures again in a triple-zeta basis on every atom moved 21 smaller cases' barriers by 1.2 kJ/mol (1.4%) on average, and by at most 4. The forces leave out the grid's response. Adding it, on a finer grid, moved 34 structures' free energies by 0.3 kJ/mol on average (0.4% of a typical barrier), and by at most 3.", "separate_reactants": {"about": "The zero of every level is the cluster alone at 1 mol/L, and the etchant together with its waters at 13.8 mol/L, which is pure water's 55.3 shared among such clusters, each in the continuum.", "cluster": {"centre": "Si3", "centre's_charge": 0.95, "centre's_neighbours": [{"atoms": "Si3–N2", "group": "NH(Si), which leaves", "length_ang": 1.728, "bond_order": 0.82, "charge": -1.19, "hydrogen_bonds_accepted": 0}, {"atoms": "Si3–H8", "group": "H", "length_ang": 1.487, "bond_order": 0.91, "charge": -0.18, "angle_from_the_leaving_atom": 112}, {"atoms": "Si3–H9", "group": "H", "length_ang": 1.482, "bond_order": 0.94, "charge": -0.16, "angle_from_the_leaving_atom": 108}, {"atoms": "Si3–H10", "group": "H", "length_ang": 1.488, "bond_order": 0.91, "charge": -0.18, "angle_from_the_leaving_atom": 112}], "highest_filled_eV": -9.619, "lowest_empty_eV": 1.093}, "etchant_with_its_waters": {"molecules": "4 H₂O", "highest_filled_eV": -11.552}}, "mechanism": "associative: the centre takes a new group, and the bond breaks afterwards", "lowest_path_found": [{"point": "the reactants' complex", "molecules": "Si₂H₇N + 4 H₂O", "free_energy_at_25_C_kJ_per_mol": {"ωB97M-V": 22.0, "PBE0-D3(BJ)": 17.9, "r²SCAN-D4": 19.0, "LC-ωPBE-D3(BJ)": 20.6, "CCSD(T)": 24.3, "ωB97M-V in C-PCM": 28.7}, "energy_without_thermal_terms_by_ωB97M-V_kJ_per_mol": -20.8, "centre": "Si3", "centre's_charge": 0.93, "centre's_neighbours": [{"atoms": "Si3–N2", "group": "NH(Si), which leaves", "length_ang": 1.744, "bond_order": 0.8, "charge": -1.17, "hydrogen_bonds_accepted": 1}, {"atoms": "Si3–H12", "group": "H", "length_ang": 1.481, "bond_order": 0.94, "charge": -0.16, "angle_from_the_leaving_atom": 107}, {"atoms": "Si3–H13", "group": "H", "length_ang": 1.487, "bond_order": 0.91, "charge": -0.17, "angle_from_the_leaving_atom": 113}, {"atoms": "Si3–H14", "group": "H", "length_ang": 1.482, "bond_order": 0.93, "charge": -0.16, "angle_from_the_leaving_atom": 109}], "imaginary_modes_counted_as_real_per_cm": ["5i"]}, {"point": "saddle 1", "what": "Between the two ends of its descents, Si3–O7 forms, H15 moves from O5 to N2, H17 moves from O6 to O5, H20 moves from O4 to O6 and H22 moves from O7 to O4.", "unstable_mode_per_cm": "916i", "that_mode_mostly_changes": ["O6–H17", "O5–H17"], "free_energy_at_25_C_kJ_per_mol": {"ωB97M-V": 99.1, "PBE0-D3(BJ)": 88.2, "r²SCAN-D4": 82.3, "LC-ωPBE-D3(BJ)": 92.3, "CCSD(T)": 110.4, "ωB97M-V in C-PCM": 102.5}, "energy_without_thermal_terms_by_ωB97M-V_kJ_per_mol": 60.8, "centre": "Si3", "centre's_charge": 0.92, "centre's_neighbours": [{"atoms": "Si3–N2", "group": "NH₂(Si), which leaves", "length_ang": 1.949, "bond_order": 0.5, "charge": -0.97, "hydrogen_bonds_accepted": 0}, {"atoms": "Si3–O7", "group": "OH₂", "length_ang": 2.047, "bond_order": 0.32, "charge": -0.72, "hydrogen_bonds_accepted": 0, "angle_from_the_leaving_atom": 175}, {"atoms": "Si3–H12", "group": "H", "length_ang": 1.474, "bond_order": 0.92, "charge": -0.17, "angle_from_the_leaving_atom": 92}, {"atoms": "Si3–H13", "group": "H", "length_ang": 1.475, "bond_order": 0.93, "charge": -0.16, "angle_from_the_leaving_atom": 97}, {"atoms": "Si3–H14", "group": "H", "length_ang": 1.472, "bond_order": 0.93, "charge": -0.16, "angle_from_the_leaving_atom": 92}], "other_changing_bonds": [{"atoms": "N2–H15", "length_ang": 1.081, "bond_order": 0.7}, {"atoms": "O4–H20", "length_ang": 1.021, "bond_order": 0.67}, {"atoms": "O5–H15", "length_ang": 1.618, "bond_order": 0.16}, {"atoms": "O5–H17", "length_ang": 1.221, "bond_order": 0.43}, {"atoms": "O6–H17", "length_ang": 1.21, "bond_order": 0.44}, {"atoms": "O6–H20", "length_ang": 1.579, "bond_order": 0.18}, {"atoms": "O7–H22", "length_ang": 1.02, "bond_order": 0.67}]}, {"point": "intermediate 1", "what": "an adduct", "molecules": "Si₂H₉NO + 3 H₂O", "free_energy_at_25_C_kJ_per_mol": {"ωB97M-V": 8.5, "PBE0-D3(BJ)": 9.9, "r²SCAN-D4": 8.5, "LC-ωPBE-D3(BJ)": 9.8, "CCSD(T)": 13.5, "ωB97M-V in C-PCM": 7.4}, "energy_without_thermal_terms_by_ωB97M-V_kJ_per_mol": -33.1, "centre": "Si3", "centre's_charge": 0.98, "centre's_neighbours": [{"atoms": "Si3–N2", "group": "NH₂(Si), which leaves", "length_ang": 2.496, "bond_order": 0.2, "charge": -0.99, "hydrogen_bonds_accepted": 0}, {"atoms": "Si3–O7", "group": "OH", "length_ang": 1.719, "bond_order": 0.63, "charge": -0.9, "hydrogen_bonds_accepted": 1, "angle_from_the_leaving_atom": 175}, {"atoms": "Si3–H12", "group": "H", "length_ang": 1.473, "bond_order": 0.92, "charge": -0.18, "angle_from_the_leaving_atom": 78}, {"atoms": "Si3–H13", "group": "H", "length_ang": 1.48, "bond_order": 0.91, "charge": -0.18, "angle_from_the_leaving_atom": 81}, {"atoms": "Si3–H14", "group": "H", "length_ang": 1.478, "bond_order": 0.9, "charge": -0.19, "angle_from_the_leaving_atom": 77}]}, {"point": "saddle 2", "what": "Between the two ends of its descents, Si3–O5 forms.", "unstable_mode_per_cm": "90i", "that_mode_mostly_changes": ["Si3–O5"], "free_energy_at_25_C_kJ_per_mol": {"ωB97M-V": 89.7, "PBE0-D3(BJ)": 90.0, "r²SCAN-D4": 86.3, "LC-ωPBE-D3(BJ)": 90.3, "CCSD(T)": 96.5, "ωB97M-V in C-PCM": 90.9}, "energy_without_thermal_terms_by_ωB97M-V_kJ_per_mol": 34.8, "centre": "Si3", "centre's_charge": 0.99, "centre's_neighbours": [{"atoms": "Si3–N2", "group": "NH₂(Si), which leaves", "length_ang": 1.919, "bond_order": 0.53, "charge": -0.93, "hydrogen_bonds_accepted": 0}, {"atoms": "Si3–O4", "group": "OH", "length_ang": 1.819, "bond_order": 0.47, "charge": -0.88, "hydrogen_bonds_accepted": 2, "angle_from_the_leaving_atom": 92}, {"atoms": "Si3–O5", "group": "OH₂", "length_ang": 2.91, "bond_order": 0.07, "charge": -0.8, "hydrogen_bonds_accepted": 0, "angle_from_the_leaving_atom": 176}, {"atoms": "Si3–H12", "group": "H", "length_ang": 1.552, "bond_order": 0.76, "charge": -0.28, "angle_from_the_leaving_atom": 90}, {"atoms": "Si3–H13", "group": "H", "length_ang": 1.495, "bond_order": 0.84, "charge": -0.21, "angle_from_the_leaving_atom": 105}, {"atoms": "Si3–H14", "group": "H", "length_ang": 1.5, "bond_order": 0.84, "charge": -0.22, "angle_from_the_leaving_atom": 107}]}, {"point": "intermediate 2", "what": "an adduct", "molecules": "Si₂H₁₁NO₂ + 2 H₂O", "free_energy_at_25_C_kJ_per_mol": {"ωB97M-V": 73.9, "PBE0-D3(BJ)": 73.3, "r²SCAN-D4": 67.3, "LC-ωPBE-D3(BJ)": 73.5, "CCSD(T)": 83.5, "ωB97M-V in C-PCM": 74.3}, "energy_without_thermal_terms_by_ωB97M-V_kJ_per_mol": 10.6, "centre": "Si3", "centre's_charge": 1.02, "centre's_neighbours": [{"atoms": "Si3–N2", "group": "NH₂(Si), which leaves", "length_ang": 2.022, "bond_order": 0.42, "charge": -0.93, "hydrogen_bonds_accepted": 0}, {"atoms": "Si3–O4", "group": "OH", "length_ang": 1.783, "bond_order": 0.51, "charge": -0.91, "hydrogen_bonds_accepted": 1, "angle_from_the_leaving_atom": 93}, {"atoms": "Si3–O5", "group": "OH₂", "length_ang": 2.023, "bond_order": 0.33, "charge": -0.7, "hydrogen_bonds_accepted": 0, "angle_from_the_leaving_atom": 177}, {"atoms": "Si3–H12", "group": "H", "length_ang": 1.548, "bond_order": 0.76, "charge": -0.29, "angle_from_the_leaving_atom": 90}, {"atoms": "Si3–H13", "group": "H", "length_ang": 1.52, "bond_order": 0.75, "charge": -0.29, "angle_from_the_leaving_atom": 91}, {"atoms": "Si3–H14", "group": "H", "length_ang": 1.526, "bond_order": 0.75, "charge": -0.29, "angle_from_the_leaving_atom": 90}]}, {"point": "saddle 3", "what": "Between the two ends of its descents, Si3–N2 breaks and Si3–O5 breaks.", "unstable_mode_per_cm": "90i", "that_mode_mostly_changes": ["Si3–O5"], "free_energy_at_25_C_kJ_per_mol": {"ωB97M-V": 88.7, "PBE0-D3(BJ)": 90.0, "r²SCAN-D4": 86.5, "LC-ωPBE-D3(BJ)": 89.3, "CCSD(T)": 96.0, "ωB97M-V in C-PCM": 91.8}, "energy_without_thermal_terms_by_ωB97M-V_kJ_per_mol": 39.6, "centre": "Si3", "centre's_charge": 1.0, "centre's_neighbours": [{"atoms": "Si3–N2", "group": "NH₂(Si), which leaves", "length_ang": 1.911, "bond_order": 0.53, "charge": -0.94, "hydrogen_bonds_accepted": 0}, {"atoms": "Si3–O4", "group": "OH", "length_ang": 1.793, "bond_order": 0.5, "charge": -0.92, "hydrogen_bonds_accepted": 1, "angle_from_the_leaving_atom": 93}, {"atoms": "Si3–O5", "group": "OH₂", "length_ang": 2.836, "bond_order": 0.09, "charge": -0.8, "hydrogen_bonds_accepted": 0, "angle_from_the_leaving_atom": 176}, {"atoms": "Si3–H12", "group": "H", "length_ang": 1.558, "bond_order": 0.74, "charge": -0.29, "angle_from_the_leaving_atom": 90}, {"atoms": "Si3–H13", "group": "H", "length_ang": 1.5, "bond_order": 0.82, "charge": -0.23, "angle_from_the_leaving_atom": 105}, {"atoms": "Si3–H14", "group": "H", "length_ang": 1.505, "bond_order": 0.83, "charge": -0.23, "angle_from_the_leaving_atom": 104}], "other_imaginary_modes_counted_as_real_per_cm": ["106i"]}, {"point": "the products' complex", "molecules": "SiH₅N + SiH₄O + 3 H₂O", "free_energy_at_25_C_kJ_per_mol": {"ωB97M-V": -4.2, "PBE0-D3(BJ)": -7.4, "r²SCAN-D4": -11.4, "LC-ωPBE-D3(BJ)": -4.1, "CCSD(T)": -3.3, "ωB97M-V in C-PCM": -0.6}, "energy_without_thermal_terms_by_ωB97M-V_kJ_per_mol": -45.7, "centre": "Si3", "centre's_charge": 1.03, "centre's_neighbours": [{"atoms": "Si3–N2", "group": "NH₂(Si), which leaves", "length_ang": 3.807, "bond_order": 0, "charge": -0.99, "hydrogen_bonds_accepted": 1}, {"atoms": "Si3–O4", "group": "OH", "length_ang": 1.657, "bond_order": 0.75, "charge": -0.89, "hydrogen_bonds_accepted": 2}, {"atoms": "Si3–H12", "group": "H", "length_ang": 1.485, "bond_order": 0.91, "charge": -0.18}, {"atoms": "Si3–H13", "group": "H", "length_ang": 1.481, "bond_order": 0.93, "charge": -0.17}, {"atoms": "Si3–H14", "group": "H", "length_ang": 1.485, "bond_order": 0.91, "charge": -0.18}], "imaginary_modes_counted_as_real_per_cm": ["26i"]}], "barrier": {"at_25_C_kJ_per_mol": {"ωB97M-V": 99.1, "PBE0-D3(BJ)": 90.0, "r²SCAN-D4": 86.5, "LC-ωPBE-D3(BJ)": 92.3, "CCSD(T)": 110.4, "ωB97M-V in C-PCM": 102.5}, "range_over_the_methods_kJ_per_mol": 23.9, "that_range_as_percent_of_ωB97M-V's_barrier": 24, "by_ωB97M-V_it_runs": "from the separate reactants to saddle 1", "its_parts_by_ωB97M-V_kJ_per_mol": {"energy_in_a_vacuum": 86.3, "the_continuum": -25.5, "zero_point_energy": -3.8, "thermal_enthalpy": -2.3, "minus_T_times_entropy": 44.5}, "the_same_rise_by_the_structures'_B3LYP-D4_kJ_per_mol": 95.7}, "rates": [{"celsius": 25, "barrier_by_ωB97M-V_kJ_per_mol": 99.1, "log10_of_the_rate_per_second_in_pure_water": {"ωB97M-V": -4.6, "PBE0-D3(BJ)": -3.0, "r²SCAN-D4": -2.4, "LC-ωPBE-D3(BJ)": -3.4, "CCSD(T)": -6.5, "ωB97M-V in C-PCM": -5.2}}, {"celsius": 80, "barrier_by_ωB97M-V_kJ_per_mol": 107.8, "log10_of_the_rate_per_second_in_pure_water": {"ωB97M-V": -3.1, "PBE0-D3(BJ)": -1.7, "r²SCAN-D4": -1.2, "LC-ωPBE-D3(BJ)": -2.1, "CCSD(T)": -4.7, "ωB97M-V in C-PCM": -3.6}}, {"celsius": 160, "barrier_by_ωB97M-V_kJ_per_mol": 120.4, "log10_of_the_rate_per_second_in_pure_water": {"ωB97M-V": -1.6, "PBE0-D3(BJ)": -0.4, "r²SCAN-D4": 0.0, "LC-ωPBE-D3(BJ)": -0.7, "CCSD(T)": -2.9, "ωB97M-V in C-PCM": -2.0}}], "another_path": {"mechanism": "associative: the centre takes a new group, and the bond breaks afterwards", "points": ["the reactants' complex", {"point": "saddle 4", "what": "Between the two ends of its descents, Si3–O4 forms, H19 moves from O5 to O6 and H21 moves from O6 to N2.", "unstable_mode_per_cm": "801i", "that_mode_mostly_changes": ["O5–H19", "O6–H19"], "free_energy_at_25_C_kJ_per_mol": {"ωB97M-V": 107.6, "PBE0-D3(BJ)": 97.3, "r²SCAN-D4": 93.8, "LC-ωPBE-D3(BJ)": 101.3, "CCSD(T)": 116.5, "ωB97M-V in C-PCM": 114.0}, "energy_without_thermal_terms_by_ωB97M-V_kJ_per_mol": 79.6, "centre": "Si3", "centre's_charge": 0.91, "centre's_neighbours": [{"atoms": "Si3–N2", "group": "NH₂(Si), which leaves", "length_ang": 1.856, "bond_order": 0.6, "charge": -0.99, "hydrogen_bonds_accepted": 0}, {"atoms": "Si3–O4", "group": "OH₂", "length_ang": 2.453, "bond_order": 0.16, "charge": -0.74, "hydrogen_bonds_accepted": 0, "angle_from_the_leaving_atom": 178}, {"atoms": "Si3–H12", "group": "H", "length_ang": 1.472, "bond_order": 0.94, "charge": -0.15, "angle_from_the_leaving_atom": 102}, {"atoms": "Si3–H13", "group": "H", "length_ang": 1.472, "bond_order": 0.94, "charge": -0.15, "angle_from_the_leaving_atom": 101}, {"atoms": "Si3–H14", "group": "H", "length_ang": 1.471, "bond_order": 0.95, "charge": -0.14, "angle_from_the_leaving_atom": 101}], "other_changing_bonds": [{"atoms": "N2–H21", "length_ang": 1.09, "bond_order": 0.68}, {"atoms": "O5–H19", "length_ang": 1.261, "bond_order": 0.4}, {"atoms": "O6–H19", "length_ang": 1.173, "bond_order": 0.47}, {"atoms": "O6–H21", "length_ang": 1.584, "bond_order": 0.17}]}, {"point": "intermediate 3", "what": "an adduct", "molecules": "Si₂H₁₀NO⁺ + OH⁻ + 2 H₂O", "free_energy_at_25_C_kJ_per_mol": {"ωB97M-V": 88.4, "PBE0-D3(BJ)": 76.3, "r²SCAN-D4": 70.1, "LC-ωPBE-D3(BJ)": 81.5, "CCSD(T)": 98.6, "ωB97M-V in C-PCM": 92.5}, "energy_without_thermal_terms_by_ωB97M-V_kJ_per_mol": 45.1, "centre": "Si3", "centre's_charge": 0.95, "centre's_neighbours": [{"atoms": "Si3–N2", "group": "NH₂(Si), which leaves", "length_ang": 2.112, "bond_order": 0.38, "charge": -0.94, "hydrogen_bonds_accepted": 0}, {"atoms": "Si3–O4", "group": "OH₂", "length_ang": 1.848, "bond_order": 0.46, "charge": -0.75, "hydrogen_bonds_accepted": 0, "angle_from_the_leaving_atom": 178}, {"atoms": "Si3–H12", "group": "H", "length_ang": 1.475, "bond_order": 0.92, "charge": -0.17, "angle_from_the_leaving_atom": 87}, {"atoms": "Si3–H13", "group": "H", "length_ang": 1.479, "bond_order": 0.91, "charge": -0.18, "angle_from_the_leaving_atom": 87}, {"atoms": "Si3–H14", "group": "H", "length_ang": 1.475, "bond_order": 0.92, "charge": -0.17, "angle_from_the_leaving_atom": 87}], "imaginary_modes_counted_as_real_per_cm": ["22i"]}, {"point": "saddle 5", "what": "Between the two ends of its descents, Si3–N2 breaks, H17 moves from O5 to O6 and H22 moves from O7 to O5.", "unstable_mode_per_cm": "272i", "that_mode_mostly_changes": ["O6–H17", "O5–H17", "O5–H22"], "free_energy_at_25_C_kJ_per_mol": {"ωB97M-V": 89.1, "PBE0-D3(BJ)": 76.0, "r²SCAN-D4": 69.3, "LC-ωPBE-D3(BJ)": 81.4, "CCSD(T)": 99.5, "ωB97M-V in C-PCM": 93.0}, "energy_without_thermal_terms_by_ωB97M-V_kJ_per_mol": 46.3, "centre": "Si3", "centre's_charge": 0.95, "centre's_neighbours": [{"atoms": "Si3–N2", "group": "NH₂(Si), which leaves", "length_ang": 2.125, "bond_order": 0.37, "charge": -0.94, "hydrogen_bonds_accepted": 0}, {"atoms": "Si3–O7", "group": "OH₂", "length_ang": 1.838, "bond_order": 0.47, "charge": -0.75, "hydrogen_bonds_accepted": 0, "angle_from_the_leaving_atom": 178}, {"atoms": "Si3–H12", "group": "H", "length_ang": 1.477, "bond_order": 0.92, "charge": -0.17, "angle_from_the_leaving_atom": 87}, {"atoms": "Si3–H13", "group": "H", "length_ang": 1.475, "bond_order": 0.92, "charge": -0.17, "angle_from_the_leaving_atom": 86}, {"atoms": "Si3–H14", "group": "H", "length_ang": 1.478, "bond_order": 0.91, "charge": -0.18, "angle_from_the_leaving_atom": 86}], "other_changing_bonds": [{"atoms": "O5–H17", "length_ang": 1.105, "bond_order": 0.55}, {"atoms": "O5–H22", "length_ang": 1.452, "bond_order": 0.24}, {"atoms": "O6–H17", "length_ang": 1.365, "bond_order": 0.32}, {"atoms": "O7–H22", "length_ang": 1.059, "bond_order": 0.6}]}, "the products' complex"], "barrier_at_25_C_kJ_per_mol": {"ωB97M-V": 107.6, "PBE0-D3(BJ)": 97.3, "r²SCAN-D4": 93.8, "LC-ωPBE-D3(BJ)": 101.3, "CCSD(T)": 116.5, "ωB97M-V in C-PCM": 114.0}}, "net_reaction": {"about": "That bond's reaction with the neutral reagent, between separate molecules in the continuum with no explicit water, each at 1 mol/L but for water, which is pure. Against eight measured equilibria, ωB97M-V's net reactions are 28 kJ/mol (109%) too favourable for the four in which HF replaces a borate's OH, and 6 (47%) off on average for the rest.", "smiles": "O + [SiH3]N[SiH3] >> N[SiH3] + O[SiH3]", "free_energy_at_25_C_kJ_per_mol": {"ωB97M-V": -29.9, "PBE0-D3(BJ)": -26.4, "r²SCAN-D4": -31.8, "LC-ωPBE-D3(BJ)": -26.0, "CCSD(T)": -27.7, "ωB97M-V in C-PCM": -34.2}, "energy_without_thermal_terms_by_ωB97M-V_kJ_per_mol": -19.2}, "other_saddles_or_held_points": {"about": "These are the structures' own B3LYP-D4 energies, with no thermal terms, above the reactants' complex. None is on the paths above.", "list": [{"between": ["the products' complex", "an adduct"], "is_a_saddle": true, "energy_kJ_per_mol": 81.8, "changing_bonds_ang": ["N–H 1.46", "O–H 1.11"]}, {"between": ["intermediate 1", "an adduct"], "is_a_saddle": true, "energy_kJ_per_mol": 83.1, "changing_bonds_ang": ["N–H 1.43", "O–H 1.12"]}, {"between": ["the reactants' complex", "an adduct"], "is_a_saddle": true, "energy_kJ_per_mol": 83.8, "changing_bonds_ang": ["Si–O 1.88", "O–H 1.06", "O–H 1.24", "O–H 1.18", "O–H 1.46"]}]}, "starts_in_the_search": 9369, "doubts": ["Some of these results are doubtful; see the notes after them."], "series": ["Si–NHSiH₃, with NH₂ or H on the centre, in which what changes is the number of H groups on the centre", "SiH₃–NHSiH₃ with each etchant"], "structures_ang": {"the separate cluster": ["Si 0.939 0.065 -1.258", "N -0.004 0.612 0.083", "Si -0.938 -0.284 1.228", "H 2.367 0.458 -1.127", "H 0.448 0.623 -2.547", "H 0.842 -1.413 -1.302", "H -0.006 1.626 0.224", "H -2.368 0.123 1.211", "H -0.835 -1.718 0.870", "H -0.444 -0.092 2.618"], "the reactants' complex": ["Si -0.009 -2.854 -0.075", "N 1.147 -1.551 -0.145", "Si 1.318 -0.394 -1.440", "O 0.720 2.757 1.127", "O 0.038 0.207 1.999", "O -2.377 0.452 0.694", "O -1.379 2.629 -0.658", "H 0.380 -4.029 -0.900", "H -0.151 -3.299 1.332", "H -1.299 -2.327 -0.581", "H 2.031 -1.763 0.329", "H -0.045 -0.027 -1.889", "H 2.072 -0.934 -2.603", "H 2.036 0.799 -0.935", "H 0.020 2.780 0.429", "H 0.486 -0.387 1.360", "H 0.354 1.110 1.756", "H -1.075 2.341 -1.532", "H 1.557 2.710 0.639", "H -1.548 0.286 1.211", "H -2.482 -0.334 0.136", "H -1.795 1.826 -0.256"], "saddle 1": ["Si -3.123 0.693 -0.034", "N -1.404 1.170 0.109", "Si -0.100 0.440 -1.142", "O 2.929 -1.426 -0.553", "O -0.298 0.103 2.315", "O 1.786 -1.011 1.745", "O 1.386 -0.328 -2.321", "H -3.159 -0.782 0.027", "H -3.628 1.184 -1.335", "H -3.884 1.291 1.084", "H -1.315 2.195 0.125", "H -0.421 -0.945 -0.753", "H -0.729 0.969 -2.367", "H 1.004 1.185 -0.517", "H -1.009 0.827 1.055", "H 3.802 -1.010 -0.498", "H 0.753 -0.455 2.041", "H -0.106 0.731 3.027", "H 1.862 -1.788 2.318", "H 2.489 -1.265 0.354", "H 1.112 -0.990 -2.977", "H 2.054 -0.789 -1.702"], "intermediate 1": ["Si -2.884 1.518 -0.584", "N -1.263 1.629 0.050", "Si 0.452 0.377 -1.263", "O 2.504 -2.463 -0.269", "O -0.719 -0.098 2.485", "O 1.771 -1.247 2.094", "O 1.613 -0.603 -2.068", "H -3.926 2.105 0.302", "H -3.192 0.082 -0.780", "H -2.918 2.230 -1.884", "H -0.892 2.579 0.123", "H -0.397 -0.711 -0.749", "H -0.126 1.203 -2.347", "H 1.266 1.129 -0.284", "H -1.113 1.154 0.952", "H 2.021 -3.288 -0.431", "H 0.150 -0.531 2.302", "H -1.371 -0.809 2.391", "H 2.452 -0.571 2.227", "H 2.018 -1.690 1.244", "H 2.216 -1.850 -0.990", "H 2.338 -0.145 -2.520"], "saddle 2": ["Si -2.358 -1.013 -1.898", "N -1.109 0.195 -1.388", "Si -0.589 0.029 0.451", "O 0.980 0.901 0.156", "O 0.170 -0.416 3.226", "O 1.713 0.254 -2.375", "O 2.679 0.125 2.121", "H -1.893 -2.333 -1.433", "H -2.419 -0.967 -3.376", "H -3.645 -0.603 -1.310", "H -0.255 0.134 -1.975", "H -1.898 -0.753 0.743", "H 0.231 -1.220 0.501", "H -1.096 1.241 1.174", "H 0.896 1.867 0.207", "H 2.149 -0.611 -2.378", "H 1.104 -0.214 2.990", "H -0.138 0.371 3.699", "H -1.456 1.152 -1.545", "H 1.634 0.498 -1.417", "H 2.155 0.468 1.350", "H 3.146 0.896 2.476"], "intermediate 2": ["Si -2.646 -0.711 -2.157", "N -1.063 0.082 -1.887", "Si -0.580 0.192 0.074", "O 0.838 1.228 -0.238", "O -0.206 0.289 2.059", "O 3.288 0.645 0.577", "O 2.208 -0.513 2.762", "H -2.504 -2.131 -1.783", "H -2.994 -0.603 -3.595", "H -3.651 0.003 -1.345", "H -0.308 -0.415 -2.373", "H -1.777 -0.729 0.409", "H 0.360 -0.996 -0.053", "H -1.455 1.433 0.215", "H 0.628 2.172 -0.169", "H 2.379 0.867 0.212", "H 0.697 -0.055 2.350", "H -0.865 -0.194 2.584", "H -1.045 1.035 -2.267", "H 3.688 0.051 -0.075", "H 2.295 -1.478 2.723", "H 2.716 -0.171 1.977"], "saddle 3": ["Si -2.376 -0.498 -1.864", "N -0.885 0.345 -1.299", "Si -0.438 -0.001 0.526", "O 0.901 1.192 0.531", "O 0.134 -0.667 3.222", "O 1.304 -0.651 -2.862", "O 2.538 0.607 2.585", "H -2.090 -1.944 -1.875", "H -2.649 -0.015 -3.238", "H -3.483 -0.129 -0.963", "H -0.069 0.048 -1.882", "H -1.551 -1.088 0.600", "H 0.631 -1.053 0.478", "H -1.296 0.958 1.307", "H 0.601 2.104 0.679", "H 1.886 0.054 -3.188", "H 1.030 -0.265 3.145", "H -0.370 -0.040 3.761", "H -0.949 1.361 -1.447", "H 1.867 -1.169 -2.264", "H 3.231 -0.002 2.287", "H 2.034 0.853 1.762"], "the products' complex": ["Si -2.541 0.385 0.455", "N -1.408 1.618 -0.069", "Si 2.368 1.729 0.395", "O 1.111 0.700 0.071", "O 0.641 -1.725 1.333", "O 0.815 -0.866 -2.303", "O -0.350 -3.022 -0.883", "H -2.357 -0.791 -0.425", "H -3.961 0.818 0.389", "H -2.207 0.045 1.857", "H 0.159 1.073 0.030", "H 2.536 2.723 -0.696", "H 3.586 0.893 0.501", "H 2.142 2.455 1.671", "H -0.027 -2.621 -0.039", "H -1.423 2.474 0.492", "H -1.507 1.898 -1.049", "H 0.882 -0.858 0.931", "H 1.479 -2.101 1.644", "H 0.986 -0.290 -1.530", "H -1.309 -2.881 -0.868", "H 0.386 -1.655 -1.906"], "saddle 4": ["Si 1.363 0.764 1.822", "N 0.288 0.243 0.479", "Si -1.351 -0.546 0.850", "O -3.545 -1.556 1.273", "O 1.547 0.470 -2.930", "O 1.560 -1.311 -1.275", "O 0.041 2.143 -1.605", "H 0.633 1.767 2.624", "H 1.668 -0.440 2.622", "H 2.583 1.338 1.219", "H 0.132 1.055 -0.173", "H -2.022 0.511 1.623", "H -0.918 -1.725 1.618", "H -1.846 -0.789 -0.513", "H -3.631 -2.441 0.881", "H -3.730 -1.691 2.217", "H 1.150 0.140 -3.749", "H 0.625 1.540 -2.180", "H 1.580 -0.483 -2.105", "H 2.481 -1.506 -1.047", "H 0.844 -0.442 -0.162", "H 0.547 2.960 -1.489"], "intermediate 3": ["Si 2.161 3.195 0.082", "N 1.758 2.101 -1.277", "Si 0.284 0.641 -0.883", "O -1.042 -0.616 -0.604", "O -1.701 -3.211 1.736", "O -2.215 -0.754 1.650", "O -0.480 -3.104 -0.470", "H 0.880 3.713 0.606", "H 2.863 2.373 1.089", "H 3.021 4.303 -0.390", "H 1.431 2.629 -2.096", "H -0.680 1.752 -0.769", "H 1.077 0.267 0.308", "H 0.630 0.055 -2.192", "H -0.784 -1.613 -0.669", "H -1.568 -0.567 0.287", "H -1.104 -3.426 2.467", "H -0.970 -3.224 0.456", "H -2.029 -1.794 1.755", "H -3.178 -0.652 1.617", "H 2.594 1.599 -1.601", "H -0.952 -3.666 -1.102"], "saddle 5": ["Si -3.062 -0.494 2.386", "N -2.896 0.176 0.736", "Si -1.027 -0.165 -0.214", "O 2.717 -1.155 0.152", "O 1.807 1.287 -2.337", "O 3.904 0.669 -1.198", "O 0.553 -0.489 -1.097", "H -4.290 0.023 3.031", "H -1.862 -0.077 3.141", "H -3.123 -1.963 2.241", "H -3.621 -0.202 0.114", "H -1.169 -1.580 0.181", "H -1.660 0.355 -1.441", "H -0.458 0.783 0.767", "H -3.039 1.194 0.725", "H 3.098 -2.010 -0.098", "H 2.768 1.084 -1.831", "H 1.539 2.179 -2.069", "H 4.220 1.383 -0.626", "H 3.268 -0.437 -0.356", "H 1.337 -0.863 -0.560", "H 0.996 0.298 -1.651"]}, "notes_on_the_results": {"doubts": ["For saddle 3: a further imaginary mode of 106i cm⁻¹ remained, though it was pushed along that mode and relaxed again."]}, "run_times": ["search by a learned potential (OrbMol-v2) plus a model of solvation, 2 runs (12 to 22 atoms): 287 to 1,396 s each on 16 vCPUs (AMD EPYC).", "convergence of saddles, with the descents to their ends, by B3LYP-D4 in C-PCM water, in PySCF, 10 runs (22 atoms): 163 to 801 s each on 8 vCPUs (AMD EPYC, Intel Xeon).", "relaxation of the lowest candidates by B3LYP-D4 in C-PCM water, in PySCF, 5 runs (22 atoms): 87 to 429 s each on 8 vCPUs (AMD EPYC, Intel Xeon).", "vibrations by B3LYP-D4 in C-PCM water, in PySCF, 10 runs (22 atoms): 240 to 406 s each on 16 vCPUs (AMD EPYC, Intel Xeon).", "def2-TZVPD single points in PySCF, in four functionals in SMD water, and in ωB97M-V also in C-PCM and a vacuum, 19 runs (3 to 22 atoms): 18 to 415 s each on 4 vCPUs (AMD EPYC, Intel Xeon).", "search by a learned potential (OrbMol-v2) plus a model of solvation, 4 runs (3 to 10 atoms): 10 to 133 s each on 4 vCPUs (AMD EPYC).", "relaxation of the lowest candidates by B3LYP-D4 in C-PCM water, in PySCF, 5 runs (3 to 12 atoms): 17 to 133 s each on 4 vCPUs (AMD EPYC).", "vibrations by B3LYP-D4 in C-PCM water, in PySCF, 5 runs (3 to 12 atoms): 7 to 235 s each on 4 vCPUs (AMD EPYC, Intel Xeon)."]}